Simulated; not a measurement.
{"formula": "SrGa2As2", "space_group": "P2/m", "property": "point defect", "of": {"defect": "Se on As's site", "site": ["As", "2n", 0.2594, 0.5, 0.5343]}, "method": {"name": "r²SCAN supercell at one k-point, searched from several starting structures in PBEsol, corrected for its size, and set against HSE06's band edges", "program": "VASP 6.6.1, with our DFT code for the band edges and the permittivity, and pydefect 0.10.1 for the correction"}, "notes": ["Only the nearest neighbours are listed, so longer bonds may be left out."], "structure": {"cell": {"a": 9.621, "b": 4.056, "c": 12.559, "beta": 95.84}, "sites": [["Sr", "1a", 0, 0, 0], ["Sr", "1g", 0.5, 0, 0.5], ["Sr", "2n", 0.2011, 0.5, 0.2758], ["Ga", "2m", 0.1077, 0, 0.5633], ["Ga", "2m", 0.4, 0, 0.0533], ["Ga", "2n", 0.196, 0.5, 0.8238], ["Ga", "2n", 0.3932, 0.5, 0.7198], ["As", "2m", 0.0522, 0, 0.7576], ["As", "2m", 0.4504, 0, 0.2536], ["As", "2n", 0.244, 0.5, 0.0236], ["As", "2n", 0.2594, 0.5, 0.5343]], "relaxed_in": "r²SCAN", "starting_structure": "a calculated one from the Materials Project"}, "values": {"host_band_gap_eV": 0.83, "stable_charges": [1, 0], "transition_levels": [{"charges": "+1/0", "above_valence_band_eV": 0.82, "below_conduction_band_eV": 0.01, "kind": "shallow donor"}], "formation_energy_with_fermi_level_at_valence_band_top_eV": {"+1": 1.18, "0": 2.0, "-1": 2.83}, "formation_energy_with_fermi_level_in_mid_gap_eV": 1.59, "growth_for_these_energies": {"favours_the_defect": "most", "chemical_potentials_from_elements_at_0_K_eV": {"Se": -2.62, "As": -0.84}, "in_equilibrium_with": ["solid GaAs from the Materials Project", "solid SrGa₄ from the Materials Project", "solid SrSe from the Materials Project"]}}, "ground_state": {"method": "r²SCAN", "program": "our DFT code", "energy_above_hull_meV_per_atom": 0, "magnetic_order": "none"}, "notes_on_the_results": {"notes": ["Charges from +1 to −1 were calculated, in a supercell of 60 atoms whose images lie 9.6 Å apart. There, at one mean-value k-point, away from Γ, VASP relaxed 14 defect structures with PBEsol, and then, with r²SCAN, the best at each charge that the defect held. A relaxation stops, often at its first step in the second functional, once it is predicted to gain under 4 meV more in the first or 8 meV in the second, and that gain is counted. One that runs out of steps may have up to 50 meV left. The size correction (after Kumagai and Oba) uses a static permittivity of 16.7 to 18.6 by axis. Of three sites it is on the one that is lowest at a charge of +1, by 0.01 and 0.02 eV in PBEsol. Its other charges were started only there, and on another site its levels may differ. Of the four sites that As has, only three were calculated.", "Aligned by the mean electrostatic potential, HSE06's valence-band top lies 0.13 eV below r²SCAN's, and its conduction-band bottom 0.13 eV above r²SCAN's, whose gap is 0.57 eV with the supercell's settings. Unless it is said below, a deep level stays put while those edges move, so its depth changes by that edge's shift.", "The level (+1/0) is shallow: no deeper state of its electron was found by a search that began in PBEsol, and a hydrogen-like model with a calculated band mass of 0.16 free-electron masses binds it by under 0.01 eV. No negative state was found to be stable in the gap (though −1 misses by only 0.01 eV).", "At a charge of +1, it has 3 Ga at 2.66 to 2.69 Å and 2 Sr at 3.17 Å, where As had 3 Ga at 2.55 Å and 2 Sr at 3.14 Å.", "At a charge of −1 it or the atoms near it can rearrange, but the best such structure that was found misses being stable by 0.01 eV where it comes nearest: it has 2 Ga at 2.60 Å and 2 Sr at 3.04 to 3.13 Å, where As had 3 Ga at 2.55 Å and 2 Sr at 3.14 Å (of which 1 Ga is now 4.06 Å away), and one Ga atom has moved 1.4 Å away from the defect's site.", "The remaining notes are on the crystal's structure and ground state.", "At its size, the gap in r²SCAN is typically 20 to 40% too narrow, by our tests, and can be under half the real one."], "on_the_method": {"known_error": "Twenty donors' levels were 0.15 eV from measured ones on average, but the seven deeper than 0.1 eV were 0.4 off and the worst 1.4; formation energies were 0.5 eV off for Schottky and Frenkel pairs, nearly all in halides, and a like calculation of neutral oxygen vacancies was 0.8 eV off."}}, "run_times": {"this_property": ["Our DFT code, r²SCAN single point (20 atoms, 24 k-points): 19 s on 4 vCPUs (Intel Xeon 6975P-C).", "Our DFT code, HSE06 single point with band energies (20 atoms, 36 k-points, bands at 2 k-points): 31 min on 32 vCPUs (AMD EPYC).", "Our DFT code, r²SCAN single point with band energies (20 atoms, 48 k-points, bands at 4 k-points): 12 s on 16 vCPUs (AMD EPYC).", "Our DFT code, r²SCAN DFPT Γ-point phonons, permittivity and Born charges with their ground state (20 atoms, 84 k-points, further k-points of its own for the field's response): 9.8 min on 16 vCPUs (AMD EPYC).", "pydefect, finite-size charge corrections, 13 runs: 2 to 3 s each on 4 vCPUs, summing to 29 s.", "Its runs, timed or not, include those on the perfect crystal, and any on an element, but not those behind its hull of competing phases."]}}